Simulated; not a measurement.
{"series": "Hf on the Ga site of amorphous InGaZnO₄ in a stack of amorphous HfO₂ on amorphous InGaZnO₄, by its depth at interface 1, amorphous InGaZnO₄ under amorphous HfO₂", "what_changes": "its depth, and with it the local bonds and strain, and the potential of any built-in field, which in a glass is an accident of this small cell", "about": "These values are gathered from the members' own records, and the series may have further members that aren't given here. A pair of members is compared in the methods that have both. The methods disagree on it if two put it in opposite orders, each by more than any stated margin, and it's otherwise too close to tell if one is within that margin. Signs are counted likewise. A percentage is null where the mean size is within the margin. Agreement between methods doesn't show that they're right.", "quantities": [{"quantity": "the formation energy of charge +1, in eV, with atoms exchanged with their elements and the Fermi level at the valence edge of amorphous InGaZnO₄", "methods_and_checks": ["Plane-wave PAW DFT, with waves that fade out about a cutoff of 510 eV and end at 561, the one k-point (¼, ¼, ¼) and 0.01 eV of Gaussian smearing. The meta-GGA r²SCAN and the screened hybrid HSE06 each relaxed all the atoms, at a fixed lattice. Each cell is a periodic stack of 200 to 350 atoms or so, and a charge's images are corrected for in a model of layered dielectrics. Each charge has the lowest form that a search found near that site with the charge kept at the defect. Where a level lies outside the stack's gap, one of its charges is only metastable, and may lie several eV over a form that gives its carrier to the bands. A layer's band edges are calculated apart, in the same functional on a k-mesh, and lined up by the potential at its inner atoms. They are the bulk material's, and lack a thin layer's confinement, though a monolayer's are those of the lone sheet. A crystal's have r²SCAN's shift from spin–orbit coupling, which nothing else has, and a glass's lie in the tails of its bands. Against 10 measured levels of dangling bonds at Si and SiC under SiO₂, HSE06 was 0.58 eV off on average (28% of the gap). That failed our check, as it did no better between like cases than predicting no change. On Si its +1/0 levels were on average 0.31 eV too low (28%), and its 0/−1 levels 0.13 eV too high (12%). On SiC those of a C adatom over a second-layer C, which may not be the measured centre, were 2.01 eV too high (62%). Against 46 measured levels of main-group defects in bulk crystals, placed in the middle of such stacks' channels, HSE06 gave a value for 43, and was 0.13 eV off on average (7% of the gap). That missed our marks, but beat predicting no change between like cases. Against 24 measured levels of transition metals placed likewise, HSE06 was 0.18 eV off on average (13% of the gap). That passed our check. Against 9 measured levels in insulators, which are less surely assigned, HSE06 gave a value for 7, and was 0.54 eV off on average (8% of the insulator's calculated gap), mostly too low. That missed our marks, but beat predicting no change between like cases. Against 36 measured valence offsets at insulators, HSE06 was 0.73 eV off on average (36% of their size), mostly too low. That missed our marks, but beat predicting no change between like cases. HSE06's isotropic hyperfine couplings were a median of 22% from 9 measured ones. That missed our marks, but beat predicting no change between like cases."], "members": [{"member": "6.1 Å into the amorphous InGaZnO₄ from interface 1, amorphous InGaZnO₄ under amorphous HfO₂ (at Ga8, which was bonded to four O)", "note": "In charge +1 the atoms ended in different forms in HSE06 and r²SCAN, so part of their difference is one of structure.", "HSE06": -6.75, "HISS": -7.51, "r²SCAN": -6.02}, {"member": "3.3 Å into the amorphous InGaZnO₄ from interface 1, amorphous InGaZnO₄ under amorphous HfO₂ (at Ga20, which was bonded to four O)", "note": "In HSE06's charge +1 the atoms that have moved or rebonded reach nearly or right across the cell, so that form may need its own periodic images. ", "HSE06": -6.78, "HISS": -7.59, "r²SCAN": -5.99}, {"member": "2.9 Å into the amorphous InGaZnO₄ from interface 1, amorphous InGaZnO₄ under amorphous HfO₂ (at Ga19, which was bonded to four O)", "HSE06": -7.23, "HISS": -8.05, "r²SCAN": -6.47}, {"member": "2.2 Å into the amorphous InGaZnO₄ from interface 1, amorphous InGaZnO₄ under amorphous HfO₂ (at Ga2, which was bonded to five O)", "HSE06": -7.13, "HISS": -7.99, "r²SCAN": -6.34}, {"member": "1.1 Å into the amorphous InGaZnO₄ from interface 1, amorphous InGaZnO₄ under amorphous HfO₂ (at Ga15, which was bonded to five O)", "HSE06": -7.22, "HISS": -8.02, "r²SCAN": -6.47}], "agreement": {"margin": 0.05, "all methods": {"on_each_member's_sign": {"agree": 5, "disagree": 0}, "on_each_pair's_order": {"agree": 7, "disagree": 0, "too_close_to_tell": 3}}, "HISS against HSE06": {"on_each_member's_sign": {"agree": 5, "disagree": 0}, "on_each_pair's_order": {"agree": 7, "disagree": 0, "too_close_to_tell": 3}, "mean_difference": -0.81, "mean_absolute_difference_as_percent_of_the_mean_size": 11.5, "mean_absolute_difference_in_changes_between_members_as_percent_of_their_mean_size": 15.7}, "r²SCAN against HSE06": {"on_each_member's_sign": {"agree": 5, "disagree": 0}, "on_each_pair's_order": {"agree": 8, "disagree": 0, "too_close_to_tell": 2}, "mean_difference": 0.764, "mean_absolute_difference_as_percent_of_the_mean_size": 10.9, "mean_absolute_difference_in_changes_between_members_as_percent_of_their_mean_size": 11.4}}}]}